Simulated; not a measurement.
{"formula": "PbY2I2", "space_group": "R-3m", "property": "relaxed structure and formation energy", "method": {"name": "r²SCAN+rVV10", "program": "dft", "known_error": "On layered crystals in our tests, it missed measured formation enthalpies by 0.08 eV per atom and volumes by 1.9% on average. Its competing phases and elements may have used any of our builds. Put on one zero, their energies agreed within 0.13 meV per atom in nine of ten, but about one magnetic run in fifty ended in another state."}, "notes": ["A learned potential took the relaxation's first steps, and DFT finished it. No distortion of lower symmetry was looked for, except any that an order of spins or orbitals brings, so the crystal may be unstable against one.", "The hull is built from a list of measured and predicted phases of these elements, in the same method. Most of those were relaxed by a learned potential and then loosely by DFT, which in a few left the potential's cell as it was.", "In our tests the cohesive energies of 22 transition metals missed by 0.4 eV per atom on average, and a compound carries its elements' errors in proportion.", "Without spin–orbit coupling, which lowers free atoms of Tl, Pb, Bi and Po, the cohesive energy is too high.", "The formation energy is relative to fcc Pb, hcp Y (ferromagnetic in r²SCAN+rVV10, unlike the real metal; the moments lower that metal by about 40 meV per Y atom) and solid I₂.", "Our list of phases has no other structure of this formula, so none was compared.", "Without spin–orbit coupling, the gap in r²SCAN+rVV10 of a compound of Pb, Bi or Po can be far wider than the real one, as it is in PbTe and Bi₂Te₃.", "With spin–orbit coupling a gap in r²SCAN+rVV10 is usually too narrow, so it needn't be nearer the real one than the gap without."], "caution": "Some of these results are doubtful; see the notes after them.", "values": {"formation_energy_eV_per_atom": -1.257, "energy_above_hull_meV_per_atom": 0, "cohesive_energy_eV_per_atom": 4.2, "band_gap_eV": 0.25, "gap_is_direct": false, "least_direct_gap_eV": 0.78, "density_g_per_cm3": 5.99, "volume_Å3_per_atom": 35.39, "magnetic_order": "none", "formation_energy_with_spin_orbit_eV_per_atom": -1.265, "band_gap_with_spin_orbit_eV": 0.0, "states_at_fermi_level_with_spin_orbit_per_eV_per_atom": null, "dimensions_of_bonding": 2, "is_polar": false, "nearest_neighbours_Å": {"Pb–Y": 3.05, "Y–I": 3.18}, "neighbours": {"Pb": "6 Y at 3.05 Å [octahedron]", "Y": "3 Pb at 3.05 Å and 3 I at 3.18 Å", "I": "3 Y at 3.18 Å"}, "lowest_mixture_of_other_formulas": [{"formula": "YI3", "space_group": "R-3", "share_of_atoms": 0.533, "formation_energy_eV_per_atom": -1.624, "structure_is_from": "the Materials Project"}, {"formula": "Y4Pb3", "space_group": "I-43d", "share_of_atoms": 0.467, "formation_energy_eV_per_atom": -0.776, "structure_is_by_analogy": true}], "energy_above_that_mixture_meV_per_atom": -29}, "structure": {"cell": {"a": 4.389, "c": 31.817}, "sites": [["Pb", "3a", 0, 0, 0], ["Y", "6c", 0, 0, 0.3866], ["I", "6c", 0, 0, 0.2198]], "relaxed_in": "r²SCAN+rVV10", "before_relaxation": {"source": "a calculated one, made by putting other elements into a structure from the Materials Project or the Crystallography Open Database and relaxing it with the learned potential PET-OMat", "space_group": "R-3m", "cell": {"a": 4.426, "c": 33.295}, "sites": [["Pb", "3a", 0, 0, 0], ["Y", "6c", 0, 0, 0.3849], ["I", "6c", 0, 0, 0.2241]]}}, "notes_on_the_results": {"notes": ["The values with spin–orbit coupling rest on a further run, with no atom moved. All the others leave it out. Its states at the Fermi level have no value with spin–orbit coupling, since the mesh of k-points doesn't resolve so few.", "With a gap as narrow as this crystal's, r²SCAN+rVV10 can put the wrong valley lowest, as it does in Ge.", "Through its 3 I, Y shares corners with 6 Y (Y–I–Y 87°). That count leaves out Pb.", "The strongest bonds, judged by their lengths, form layers, and the shortest contact between those is I–I at 4.23 Å.", "No moments survive from a start with parallel spins.", "The band gap is indirect, from Γ to the zone-boundary point k = (0, 0.5, 1). The least direct gap lies at the zone-boundary point k = (0.5, 0, 0.5). Here k is in the reciprocal axes of the conventional cell.", "With spin–orbit coupling it has no gap, as the valence and conduction bands overlap by at least 0.07 eV."]}, "run_times": {"relaxation_and_ground_state": ["r²SCAN+rVV10 single point, 5 runs (5 atoms): from 4 s (64 k-points, spin-polarised) to 11 s (100 k-points, spin-polarised, light settings) on 4 vCPUs, summing to 32 s.", "r²SCAN+rVV10 relaxation, 2 runs (5 atoms): 16 s (98 k-points, 6 steps) and 24 s (338 k-points, 5 steps) on 4 vCPUs (Intel Xeon 6975P-C).", "r²SCAN+rVV10 single point with band energies, 2 runs (5 atoms, 144 k-points): 8 s (bands at 44 k-points) and 18 s (bands at 95 k-points) on 4 vCPUs (Intel Xeon 6975P-C).", "r²SCAN+rVV10+SOC single point with band energies (5 atoms, 100 k-points, bands at 9 k-points): 12 s on 4 vCPUs (Intel Xeon 6975P-C).", "r²SCAN+rVV10+SOC single point with density of states (5 atoms, 121 k-points, 968-point k-mesh for the density of states): 43 s on 4 vCPUs (Intel Xeon).", "Together these used 10 vCPU-minutes."]}}